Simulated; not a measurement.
{"formula": "YPt2GeSi", "space_group": "P4/nmm", "property": "orbital make-up of the electronic states", "method": {"name": "r²SCAN, with Löwdin's projections of the states", "program": "our DFT code", "known_error": "In our tests on 61 crystals, our DFT code and VASP agreed within 0.05 eV on a centre and 1 point on a share nine times in ten, but another choice of orbitals often changes a share by 10 to 60% of itself, and typically moves a centre by 0.1 eV, or by 0.3 for an early metal's d and 0.7 for a metal's p."}, "notes": ["Our DFT code projects the states on free atoms' orbitals, made orthogonal by Löwdin's method, and our own script averages over energy, so counts and shares are approximate.", "A shell's centre is the mean energy of the middle 80% of its filled states, over all its element's atoms, and its marks are the means around their 10% and 90% points. Its count includes its share of the bonds, so a formally empty shell has one too.", "Energies are from the Fermi level, and states are counted down to −12 eV, or −17 for Y 4d, Ge 4s, Ge 4p and Si 3p. A shell may have gaps between its marks, so its centre is a mean and needn't be a level. Weight in a distant band can pull a mark far out, and the centre too.", "Densities of states are of both spins, and are converged to about 5%, except beside narrow peaks and in dips. Those at the Fermi level are averaged over about 0.1 eV, so beside a steep edge they take in its tail.", "The rest of the states lies in shells that aren't named, such as most elements' outer s, or in no orbital, as between the atoms. Most metals' empty p shells aren't projected on, so their neighbours' counts and shares take in part of that weight.", "The d shell of Y is wide enough to take in part of the neighbours' states, so its weight in the filled states and at the Fermi level can be too high.", "These states are calculated without spin–orbit coupling, which would split Pt 5d."], "caution": "The crystal's structure or ground state is in some doubt; see the notes after the results.", "values": {"filled_shells": {"Y 4d": {"electrons_per_atom": 2.1, "centre_eV": -2.83, "lower_mark_eV": -8.3, "upper_mark_eV": -0.3}, "Pt 5d": {"electrons_per_atom": 9.0, "centre_eV": -4.38, "lower_mark_eV": -6.5, "upper_mark_eV": -2.1}, "Ge 4s": {"electrons_per_atom": 1.4, "centre_eV": -9.71, "lower_mark_eV": -11.1, "upper_mark_eV": -3.2}, "Ge 4p": {"electrons_per_atom": 3.0, "centre_eV": -4.19, "lower_mark_eV": -6.6, "upper_mark_eV": -0.8}, "Si 3p": {"electrons_per_atom": 2.9, "centre_eV": -4.43, "lower_mark_eV": -8.3, "upper_mark_eV": -0.9}}, "states_at_the_fermi_level_per_eV_per_atom": 0.48, "mean_states_per_eV_per_atom_in_ranges_from_the_fermi_level": {"−1.5 to 0 eV": 0.45, "−0.3 to 0 eV": 0.53, "0 to 0.3 eV": 0.42, "0 to 1.5 eV": 0.31}, "shares_at_the_fermi_level_percent": {"Pt 5d": 32, "Y 4d": 28, "Ge 4p": 19, "Si 3p": 9, "Ge 4s": 2, "the rest": 10}, "states_at_the_fermi_level_per_eV_per_atom_of_its_element": {"Y 4d": 0.67, "Pt 5d": 0.38, "Ge 4s": 0.046, "Ge 4p": 0.46, "Si 3p": 0.22}}, "structure": {"origin_choice": 2, "cell": {"a": 4.221, "c": 9.98}, "sites": [["Y", "2c", 0.25, 0.25, 0.2564], ["Pt", "2a", 0.75, 0.25, 0], ["Pt", "2c", 0.25, 0.25, 0.6165], ["Ge", "2c", 0.25, 0.25, 0.8616], ["Si", "2b", 0.75, 0.25, 0.5]], "relaxed_in": "r²SCAN", "starting_structure": "a calculated one from the Open Quantum Materials Database"}, "ground_state": {"method": "r²SCAN", "program": "our DFT code", "energy_above_hull_meV_per_atom": 11, "magnetic_order": "none"}, "notes_on_the_results": {"notes": ["Within 1.5 eV of the Fermi level the density of states, per eV and atom and averaged over about 0.1 eV, is highest (0.54) at −0.20 eV. Within 1.5 eV of the Fermi level it is lowest (0.25) at +1.45 eV.", "The remaining notes are on the crystal's structure and ground state.", "Another structure of this formula, one from OQMD in space group P4/nmm too but with its atoms arranged differently, lies 11 meV per atom below the crystal."]}, "run_times": {"this_property": ["Our DFT code, r²SCAN single point with density of states (10 atoms, 324 k-points, 1,792-point k-mesh for the density of states): 13 s on 16 vCPUs (AMD EPYC)."]}}